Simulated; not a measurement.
{"formula": "ZrAsSe", "space_group": "P4/nmm", "property": "optical response and colour of a metal", "method": {"name": "r²SCAN", "program": "dft", "known_error": "In our tests on 21 metals, its reflectance near 633 nm missed the measured one by 4 percentage points in the median, but by 19 to 28 in copper, TiN and AuAl₂, and in an earlier test by 38 in VN."}, "notes": ["The spectrum is that of independent particles, without local fields or spin–orbit coupling. The free electrons' damping isn't calculated, but taken as 0.1 eV. The transitions between bands are smeared by 0.1 eV, and their lifetimes, which would smooth peaks and dips, are left out.", "A reflectance is a flat surface's at normal incidence, and the colour is that of its mirror reflection in daylight. They and ε are means over polarisations. The film is free-standing and has that mean ε, and the sunlight is AM1.5G. The sphere is far smaller than the wavelength, and a value for a range is a mean over photon energy. The dip is the lowest clear local minimum from 390 to 750 nm, and its place is only rough.", "The lowest plasmon is taken as the first energy at which ε₁ rises through zero with an ε₂ under 2, or under 5 if that zero is sharp. The strongest peak of energy loss can lie far higher. Over 8 eV ε₁ often grazes zero, so the plasmon can be many eV wide, and another zero could have counted. Its energy hasn't been tested against measurement."], "caution": "The crystal's structure or ground state is in some doubt; see the notes after the results.", "structure": {"origin_choice": 2, "cell": {"a": 3.85, "c": 8.039}, "sites": [["Zr", "2c", 0.25, 0.25, 0.2567], ["As", "2a", 0.75, 0.25, 0], ["Se", "2c", 0.25, 0.25, 0.6249]], "relaxed_in": "r²SCAN", "starting_structure": "a calculated one from the Alexandria database"}, "values": {"unscreened_plasma_energy_of_free_electrons_eV": 4.8, "least_unscreened_plasma_energy_over_polarisations_eV": 1.25, "polarisation_of_plasmon_and_onset": "across c", "lowest_plasmon_eV": 19.23, "interband_onset_eV": null, "reflectance_percent": {"450 nm": 44, "550 nm": 40, "633 nm": 41, "650 nm": 41}, "permittivity_at_633_nm": {"ε1": 7.9, "ε2": 12}, "dip_in_reflectance": {"wavelength_nm": 570, "reflectance_percent": 40}, "interband_ε2": {"0.5 eV": 7.2, "0.75 eV": 6.3, "1 eV": 9.3, "1.25 eV": 11, "1.5 eV": 12, "2 eV": 11, "3 eV": 16, "5 eV": 14}, "colour_CIELAB": {"L*": 70, "a*": 1, "b*": -3, "C*": 4}, "sunlight_absorbed_by_an_opaque_piece_percent": 51, "daylight_through_a_10_nm_film_percent": 34, "width_of_hyperbolic_range_eV": 0.55, "absorption_of_a_small_sphere_in_water_um2_per_um3": {"400 to 700 nm": 11, "700 to 1350 nm": 7.0}, "mean_interband_ε2_from_800_to_2500_nm": 9.1}, "ground_state": {"method": "r²SCAN", "program": "dft", "energy_above_hull_meV_per_atom": 89, "magnetic_order": "none"}, "notes_on_the_results": {"notes": ["The free electrons' plasma energy is 4.80 eV (5.8 across c and 1.3 along c). The plasmon is given for light polarised across c, where the crystal conducts best. That polarisation's ε₁ first rises through zero at 1.48 eV, but with an ε₂ of 14 that is too damped to count as a plasmon. The lowest zero that is sharp, or has little loss, is the plasmon at 19.23 eV.", "Up to 8 eV, the mean ε₂ of the transitions between bands has a local peak of 17 at 3.7 eV. For light polarised across c, the ε₂ of the transitions between bands is already over 1 at 0.3 eV, the lowest energy that is looked at, so no onset is given. A clear window, in which it stays under 1 just above the plasmon, is looked for only where the plasmon lies under 5 eV.", "At 633 nm, depending on the polarisation, it reflects 40% across c and 42% along c, a contrast of 2 points.", "The absorption of a small sphere of it in water has no strong, clear peak between 0.5 and 5 eV, but rises to 39 μm² per μm³ by 5 eV. The sphere's plasmon needs ε₁ near −3.5 and a small ε₂.", "From 0.45 eV to 1.00 eV the crystal is hyperbolic: ε₁ is negative for one polarisation and positive for another, and in both larger in size than ε₂. The loss matters least at 0.72 eV, where ε is −46 + 13i across c and 18 + 8.8i along c. Its lower end is set by the positive ε₁, and just beyond it ε is 12 + 12i along c. Its upper end is set by the negative ε₁, and just beyond it ε is −13 + 13i across c.", "The remaining notes are on the crystal's structure and ground state.", "The crystal lies 89 meV per atom above another structure of this formula, one from Alexandria in space group Immm."]}, "run_times": {"this_property": ["r²SCAN single point with independent-particle optics (6 atoms, 486 k-points, 90 bands, k·p interpolation between the k-points): 71 s on 4 vCPUs (Intel Xeon)."]}}